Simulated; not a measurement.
{"subject": "Diffusion of one Fe adatom at a close-packed step of fcc Co(100)", "series": ["Adatoms at a close-packed step of fcc Co(100), in which the adatom changes", "Fe adatoms at a close-packed step of metals' fcc (100) faces, in which the substrate's metal changes"], "substrate": "The cell has Co₈₀ and one adatom, in 10.06 × 11.52 Å at 84°, and is 23.1 Å high. It was cut from the fcc crystal (a = 3.557 Å in RPBE), with close-packed rows along x, and its lowest 40 atoms are held. The slab is the vicinal (9 1 1) face, whose straight steps have no kinks and lie only four or five rows apart. In RPBE the slab's moments of over 0.3 μB are all parallel. The clean slab was relaxed in each semilocal method, also from one random shake, which found nothing lower by over 0.02 eV. No other reconstruction was tried, whatever the real face does.", "method": {"RPBE": "Plane-wave PAW in the DFT code, with a cutoff of 420 eV (the middle of a smooth one), 3 × 3 k-points centred on Γ, Gaussian smearing of 0.15 eV extrapolated to zero, and a dipole correction. Spin is collinear, with a free moment. Each site and saddle is converged to 0.03 eV/Å on DFT's own forces, and each saddle's DFT curvature along its path is negative or nearly zero, unless a doubt says otherwise. Forces had an SCF tolerance of 1e-6 eV an atom, which is looser than the default. Each energy had the default, and the program's search for lower electronic states. In a magnetic slab that search keeps the order of the slab's moments.", "r²SCAN+rVV10": "Converged in the same way at its own lattice constant (-1.5%), with a cutoff of 510 eV. Its points began at RPBE's, and it had no search of its own for other sites or paths.", "search": "The learned potential PET-OMat-S v1.0.0, corrected to this case's 40 RPBE points, proposed the structures. From 18 unlike places it found 4 sites and traced 6 paths between sites, and 1 exchange with one surface atom, of which DFT followed the lowest if it came within about 0.6 eV of the hops. Every energy here is DFT's, but which sites a saddle joins, and the stability of each point in other directions, rest on that corrected potential.", "left_out": "The energies have no zero-point or thermal part, and no spin–orbit coupling. The cell is neutral, and the surface has no defects but those named."}, "known_errors": ["Against 5 measured barriers along steps, r²SCAN+rVV10's median error is 35% (0.27 eV), and against 10 measured Ehrlich–Schwoebel barriers it is 0.15 eV (120% of their mean size), with 0.68 eV the worst. PBEsol's are 39% and 136%, and RPBE's 30% and 98%. Always guessing the median measured value would err by 18% and 0.05 eV (44%), so both miss our marks. It was noticed afterwards that one measured descent probably counts from a trap at the step's brink. Counted so, r²SCAN+rVV10's median error falls to 0.10 eV (85%), which still misses. Real steps have kinks, at which descent can be easier. On flat faces, mostly of metals, r²SCAN+rVV10's barriers have a median error of 26% against 87 measurements, which misses our mark of 20%.", "Against 26 measured adsorption energies of metal atoms, nearly all on metals, r²SCAN+rVV10's median error is 26% (0.53 eV; always guessing the measured median gives 15%), and it binds too strongly in 21. That misses our mark of 10%.", "A harder search from other starts, begun on another potential, was made for 7 random cases of this sort (1 slower one had not ended, and may do worse). It changed none of 27 barriers by over 0.03 eV, and 1 more had a value in only one of the searches. Rearranged structures are only met by chance, and it met one over 0.1 eV below the usual search's lowest in none of those cases.", "In 4 random cases at steps, one more layer with a finer k-mesh and more vacuum changed barriers by a mean of 0.02 eV (4% of their mean size) and at most 0.05 eV, and adsorption energies by a mean of 0.01 eV (1% or less of their mean size) and at most 0.01 eV. It changed one case's Ehrlich–Schwoebel barriers by more, from +0.09 to -0.06 eV by a hop, and from -0.07 to -0.16 by exchange. Wider terraces weren't tried. "], "meanings": "An adsorption energy is from the clean slab and the free atom, and is negative where the atom binds. The terrace's hop runs along the step, between the first and second rows behind the edge's own. A barrier for descending counts from the lowest site at the brink, or from the terrace's if the brink has none. An Ehrlich–Schwoebel barrier is the descent's saddle less that of the terrace's hop. In an exchange the adatom takes the place of an atom of the edge, and pushes it out to the step's foot. Exchange on the terrace and along the foot isn't covered, though on some (100) faces it is the terrace's easier move.", "energies_eV": {"barrier for hopping on the terrace": {"RPBE": 0.595, "r²SCAN+rVV10": 0.571}, "barrier for hopping along the step's foot": {"RPBE": 0.292, "r²SCAN+rVV10": 0.334}, "barrier for descending by a hop": {"RPBE": 1.002, "r²SCAN+rVV10": 0.895}, "Ehrlich–Schwoebel barrier, by a hop": {"RPBE": 0.466, "r²SCAN+rVV10": 0.366}, "barrier for descending by exchange": {"RPBE": 0.737, "r²SCAN+rVV10": 0.651}, "Ehrlich–Schwoebel barrier, by exchange": {"RPBE": 0.2, "r²SCAN+rVV10": 0.122}, "energy at the step's foot, from the terrace": {"RPBE": -0.352, "r²SCAN+rVV10": -0.748}, "adsorption energy at the step's foot": {"RPBE": -4.087, "r²SCAN+rVV10": -4.764}}, "not_found": ["The adsorption energy in the rearranged structure isn't given in RPBE, as a structure that it uses has a whole endless row of the surface slid along, which only so small a cell allows."], "rates_per_second": {"about": "At 25, 100, 250 and 400 °C, for crossing one copy of that saddle from the site that its barrier counts from, by transition-state theory with no tunnelling or recrossing. Every method takes RPBE's prefactors, which treat the adatom alone, on a held slab, as a quantum harmonic oscillator. The prefactors haven't been checked against measurements, and an error of 0.1 eV in a barrier changes a rate 49-fold at 25 °C and 5.6-fold at 400 °C.", "hopping on the terrace": {"prefactor": "3.1e12, 3.1e12, 3.1e12, 3.1e12 (from vibrations of 3.6, 3.7 and 6.0 THz at the site, and 3.8 and 6.7 THz across the saddle)", "RPBE": "2.8e2, 2.9e4, 5.8e6, 1.1e8", "r²SCAN+rVV10": "7.0e2, 6.1e4, 9.9e6, 1.7e8"}, "hopping along the step's foot": {"prefactor": "3.1e12, 3.1e12, 3.1e12, 3.1e12 (from vibrations of 3.3, 3.8 and 5.8 THz at the site, and 3.7 and 6.4 THz across the saddle)", "RPBE": "3.6e7, 3.5e8, 4.8e9, 2.0e10", "r²SCAN+rVV10": "7.0e6, 9.6e7, 1.9e9, 9.8e9"}, "descending by a hop": {"prefactor": "3.6e12, 3.6e12, 3.6e12, 3.6e12 (from vibrations of 3.6, 3.8 and 6.1 THz at the site, and 3.6 and 6.4 THz across the saddle)", "RPBE": "4.2e-5, 1.1e-1, 8.0e2, 1.1e5", "r²SCAN+rVV10": "2.7e-3, 2.9e0, 8.5e3, 7.1e5"}, "descending by exchange": {"prefactor": "3.1e12, 3.1e12, 3.1e12, 3.1e12 (assumed to be that for hopping on the terrace, so these rates may be tenfold off or more)", "RPBE": "1.1e0, 3.5e2, 2.5e5, 9.5e6", "r²SCAN+rVV10": "3.1e1, 5.1e3, 1.7e6, 4.2e7"}}, "sites_and_saddles_in_RPBE": {"terrace site": {"nearest_neighbours_A": "3 Co at 2.38, 1 Co at 2.39", "distance_beyond_the_edge's_row_A": -3.72, "height_over_the_edge's_row_A": 1.64, "most_displaced_atom_of_the_slab": "Co, by 0.03 Å", "adatom's_Bader_charge_e": 0.16, "adatom's_Hirshfeld_moment_muB_along_the_top_layer's": 3.16, "change_in_the_work_function_eV": -0.2, "atoms_around_the_adatom_A": "Fe 0.00 0.00 0.00; Co -1.27 1.48 -1.36; Co 1.28 1.48 -1.36; Co -1.27 -1.02 -1.74; Co 1.27 -1.02 -1.74; Co 0.00 0.49 -3.27; Co 0.01 2.98 -2.88; Co 0.00 -1.99 -3.65; Co -2.51 0.50 -3.28; Co 2.52 0.50 -3.28"}, "saddle on the terrace": {"energy_over_the_terrace_site_eV": 0.595, "nearest_neighbours_A": "2 Co at 2.24", "distance_beyond_the_edge's_row_A": -3.71, "height_over_the_edge's_row_A": 1.82, "most_displaced_atom_of_the_slab": "Co, by 0.08 Å", "adatom's_Bader_charge_e": 0.21, "adatom's_Hirshfeld_moment_muB_along_the_top_layer's": 3.32, "change_in_the_work_function_eV": -0.28, "adatom's_rough_share_of_the_motion_along_the_path": 0.95, "atoms_around_the_adatom_A": "Fe 0.00 0.00 0.00; Co 0.00 1.55 -1.62; Co 0.00 -1.00 -2.01; Co -2.46 1.48 -1.52; Co 2.47 1.47 -1.52; Co 2.47 -0.98 -1.89; Co -2.47 -0.97 -1.89; Co -1.28 0.52 -3.48; Co 1.28 0.52 -3.49; Co 0.00 3.95 -1.23; Co 0.00 -3.47 -2.34"}, "site at the brink": {"energy_over_the_terrace_site_eV": 0.059, "nearest_neighbours_A": "2 Co at 2.38, 2 Co at 2.39", "distance_beyond_the_edge's_row_A": -1.22, "height_over_the_edge's_row_A": 1.63, "most_displaced_atom_of_the_slab": "Co, by 0.03 Å", "adatom's_Bader_charge_e": 0.16, "adatom's_Hirshfeld_moment_muB_along_the_top_layer's": 3.14, "change_in_the_work_function_eV": -0.2, "atoms_around_the_adatom_A": "Fe 0.00 0.00 0.00; Co -1.28 -0.99 -1.74; Co 1.28 -1.00 -1.74; Co 1.26 1.46 -1.41; Co -1.26 1.46 -1.41; Co 0.00 0.52 -3.26; Co 0.00 3.03 -2.83; Co 0.00 -1.97 -3.66; Co 2.52 0.51 -3.27; Co -2.52 0.51 -3.27"}, "saddle of the descent by a hop": {"energy_over_the_terrace_site_eV": 1.061, "nearest_neighbours_A": "2 Co at 2.24", "distance_beyond_the_edge's_row_A": 0.59, "height_over_the_edge's_row_A": 1.73, "most_displaced_atom_of_the_slab": "Co, by 0.07 Å", "adatom's_Bader_charge_e": 0.19, "adatom's_Hirshfeld_moment_muB_along_the_top_layer's": 3.37, "change_in_the_work_function_eV": -0.32, "adatom's_rough_share_of_the_motion_along_the_path": 0.97, "atoms_around_the_adatom_A": "Fe 0.00 0.00 0.00; Co 1.28 -0.32 -1.81; Co -1.28 -0.31 -1.81; Co 0.00 1.28 -3.16; Co -1.26 -2.75 -2.13; Co 1.26 -2.76 -2.13; Co 0.00 -1.27 -3.65; Co 3.75 -0.33 -1.79; Co -3.75 -0.33 -1.79"}, "saddle of the descent by exchange": {"energy_over_the_terrace_site_eV": 0.795, "nearest_neighbours_A": "2 Co at 2.24, 1 Co at 2.47, 1 Co at 2.66", "distance_beyond_the_edge's_row_A": -0.95, "height_over_the_edge's_row_A": 1.0, "most_displaced_atom_of_the_slab": "Co, by 1.04 Å, with its neighbours 1 Fe at 2.24, 1 Co at 2.29, 1 Co at 2.30, 1 Co at 2.56 Å", "adatom's_Bader_charge_e": 0.19, "adatom's_Hirshfeld_moment_muB_along_the_top_layer's": 3.09, "change_in_the_work_function_eV": -0.08, "adatom's_rough_share_of_the_motion_along_the_path": 0.41, "atoms_around_the_adatom_A": "Fe 0.00 0.00 0.00; Co -0.52 2.10 -0.59; Co -0.56 -1.81 -1.20; Co 2.03 1.14 -0.81; Co 2.01 -1.32 -1.13; Co 0.75 0.11 -2.61; Co -1.64 0.16 -2.54; Co -2.89 1.17 -0.81; Co -2.97 -1.30 -1.15; Co 0.85 2.60 -2.37; Co 0.79 -2.37 -3.09; Co -1.80 2.71 -2.38"}, "site at the step's foot": {"energy_over_the_terrace_site_eV": -0.352, "nearest_neighbours_A": "1 Co at 2.37, 1 Co at 2.38, 2 Co at 2.44, 1 Co at 2.54", "distance_beyond_the_edge's_row_A": 2.53, "height_over_the_edge's_row_A": -0.07, "most_displaced_atom_of_the_slab": "Co, by 0.06 Å", "adatom's_Bader_charge_e": 0.22, "adatom's_Hirshfeld_moment_muB_along_the_top_layer's": 3.14, "change_in_the_work_function_eV": -0.11, "atoms_around_the_adatom_A": "Fe 0.00 0.00 0.00; Co -1.29 -0.96 -1.74; Co 1.29 -0.97 -1.74; Co -1.26 1.55 -1.40; Co 1.28 1.53 -1.41; Co 0.00 -2.52 -0.29; Co 0.01 0.55 -3.31; Co -2.51 -2.50 -0.31; Co 2.51 -2.51 -0.31; Co 0.00 -1.92 -3.70; Co -2.50 0.55 -3.33"}, "saddle along the step's foot": {"energy_over_the_terrace_site_eV": -0.06, "nearest_neighbours_A": "1 Co at 2.26, 1 Co at 2.45, 1 Co at 2.51, 1 Co at 2.53", "distance_beyond_the_edge's_row_A": 2.22, "height_over_the_edge's_row_A": 0.21, "most_displaced_atom_of_the_slab": "Co, by 0.19 Å", "adatom's_Bader_charge_e": 0.24, "adatom's_Hirshfeld_moment_muB_along_the_top_layer's": 3.19, "change_in_the_work_function_eV": -0.12, "adatom's_rough_share_of_the_motion_along_the_path": 0.89, "atoms_around_the_adatom_A": "Fe 0.00 0.00 0.00; Co -0.02 -0.65 -2.16; Co -0.02 1.81 -1.65; Co 1.23 -2.12 -0.53; Co -1.27 -2.12 -0.53; Co 2.47 -0.57 -1.92; Co -2.51 -0.57 -1.92; Co 2.46 1.89 -1.64; Co -2.51 1.89 -1.64; Co 1.25 0.91 -3.58; Co -1.30 0.91 -3.58; Co -0.02 -3.11 -2.37"}, "rearranged structure": {"energy_over_the_terrace_site_eV": -0.352, "nearest_neighbours_A": "2 Co at 2.38, 2 Co at 2.44, 1 Co at 2.54", "distance_beyond_the_edge's_row_A": 2.53, "height_over_the_edge's_row_A": -0.07, "most_displaced_atom_of_the_slab": "Co, by 2.51 Å, with its neighbours 1 Fe at 2.44, 2 Co at 2.48, 4 Co at 2.49, 1 Co at 2.52, 1 Co at 2.53 Å", "adatom's_Bader_charge_e": 0.22, "adatom's_Hirshfeld_moment_muB_along_the_top_layer's": 3.14, "change_in_the_work_function_eV": -0.11, "atoms_around_the_adatom_A": "Fe 0.00 0.00 0.00; Co -1.29 -0.96 -1.74; Co 1.29 -0.97 -1.75; Co 1.27 1.53 -1.41; Co -1.26 1.55 -1.40; Co 0.00 -2.52 -0.29; Co 0.00 0.55 -3.32; Co -2.52 -2.50 -0.31; Co 2.51 -2.51 -0.31; Co 0.00 -1.92 -3.70"}}, "clean_surface": {"work_function_eV": {"RPBE": 4.29, "r²SCAN+rVV10": 4.43}, "largest_Hirshfeld_moment_of_an_atom_muB": {"RPBE": 1.94, "r²SCAN+rVV10": 1.98}}, "free_atom": {"moment_muB": {"RPBE": 4.0, "r²SCAN+rVV10": 4.0}}, "run_times": ["r²SCAN+rVV10 relaxation of a bulk metal in the DFT code (1 atoms): 13 s on 8 vCPUs (AMD EPYC).", "r²SCAN+rVV10 relaxation of a clean slab (80 atoms): 1,008 s on 16 vCPUs (AMD EPYC).", "RPBE relaxation of a bulk metal in the DFT code (1 atoms): 6 s on 8 vCPUs (AMD EPYC).", "RPBE relaxation of a clean slab, 2 runs (80 atoms): 89 to 420 s each on 16 vCPUs (AMD EPYC, Intel Xeon).", "search for sites and paths on the learned potential PET-OMat-S v1.0.0 (81 atoms): 176 s on 8 vCPUs (Intel Xeon).", "RPBE single points that steer the search in the DFT code, 7 runs (81 atoms): 11 to 20 s each on one H100.", "search for sites and paths on the learned potential PET-OMat-S v1.0.0, corrected to the DFT points so far, 3 runs (81 atoms): 157 to 266 s each on 8 vCPUs (AMD EPYC, Intel Xeon).", "RPBE points that settle a minimum, and its search for lower states, in the DFT code, 4 runs (81 atoms): 30 to 56 s each on one H100.", "RPBE points that settle a saddle, and its search for lower states, in the DFT code, 4 runs (81 atoms): 37 to 106 s each on one H100.", "RPBE single point of a clean slab, with the search for lower states, in the DFT code (80 atoms): 527 s on 16 vCPUs (Intel Xeon).", "RPBE states of a free atom in the DFT code (1 atoms): 76 s on 8 vCPUs (AMD EPYC).", "RPBE single points for the adatom's vibrations in the DFT code, 6 runs (81 atoms): 29 to 41 s each on one H100.", "r²SCAN+rVV10 single point of a clean slab, with the search for lower states, in the DFT code (80 atoms): 1,203 s on 16 vCPUs (AMD EPYC 9755).", "r²SCAN+rVV10 states of a free atom in the DFT code (1 atoms): 74 s on 8 vCPUs (AMD EPYC).", "r²SCAN+rVV10 points that settle a minimum, and its search for lower states, in the DFT code, 3 runs (81 atoms): 63 to 103 s each on one H100.", "r²SCAN+rVV10 points that settle a saddle, and its search for lower states, in the DFT code, 4 runs (81 atoms): 64 to 143 s each on one H100."]}